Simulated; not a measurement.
{"formula": "RbNdHgTe3", "space_group": "Cmcm", "property": "refractive index and optical absorption", "method": {"name": "r²SCAN+rVV10 by independent particles, moved to HSE06's gap, without excitons, local fields, phonons or spin–orbit coupling", "program": "our DFT code", "known_error": "We have no test with 4f electrons held in the core, and in our tests on 54 other crystals with direct gaps over 1.2 eV, it missed the refractive index measured below the gap by 3% on average."}, "notes": ["If p, d or f levels of Hg and Te form a band edge, spin–orbit coupling mixes them, which can shrink the spread between polarisations. The 4f electrons of Nd are held in the core, so every transition from or to them is missing, and the real crystal can absorb light below these onsets.", "The onsets share the error of HSE06's gap. In our tests on six semiconductors with 4f electrons in the core, HSE06's gap was narrower than the measured one, mostly an edge of absorption, by 0.35 eV on average and by up to 0.6.", "The remaining notes are on the crystal's structure and ground state.", "Nd is calculated as trivalent, with its 4f electrons held in the core, so their moment and levels are left out. Its PAW file is pslibrary's, regenerated with an added f projector that was set by agreement with VASP.", "The gap in r²SCAN+rVV10 is typically 20 to 30% too narrow, by our tests.", "With spin–orbit coupling a gap in r²SCAN+rVV10 is usually too narrow, so it needn't be nearer the real one than the gap without.", "The ground state's values with spin–orbit coupling are our DFT code's without it, plus the changes that VASP finds in r²SCAN, since our DFT code can't add it with our PAW files that hold 4f electrons in the core."], "caution": "Some of these results are doubtful; see the notes after them.", "values": {"refractive_index_at_long_wavelengths": 2.73, "electronic_permittivity": 7.46, "refractive_index_at_589_nm": 3.24, "refractive_index_at_589_nm_by_polarisation": {"along a": 3.38, "along b": 2.99, "along c": 3.35}, "birefringence_at_long_wavelengths": 0.197, "birefringence_at_589_nm": 0.392, "abbe_number": null, "onset_of_direct_absorption_at_1_per_μm_eV": 1.84, "onset_above_band_gap_eV": 0.21, "onset_of_direct_absorption_at_10_per_μm_eV": 2.45, "direct_absorption_at_589_nm_per_μm": 4.1, "efficiency_of_an_ideal_solar_cell_0.5_μm_thick_by_direct_absorption_percent": 24.5}, "structure": {"cell": {"a": 4.549, "b": 15.953, "c": 11.922}, "sites": [["Rb", "4c", 0, 0.2472, 0.25], ["Nd", "4a", 0, 0, 0], ["Hg", "4c", 0, 0.5407, 0.25], ["Te", "4c", 0, 0.9266, 0.25], ["Te", "8f", 0, 0.3651, 0.5518]], "relaxed_in": "r²SCAN+rVV10", "starting_structure": "a calculated one, made by putting other elements into a structure from the Materials Project or the Crystallography Open Database and relaxing it with the learned potential PET-OMat"}, "ground_state": {"method": "r²SCAN+rVV10", "program": "our DFT code", "energy_above_hull_meV_per_atom": 0, "magnetic_order_without_4f_moments": "none"}, "notes_on_the_results": {"notes": ["Every transition is moved up by 0.42 eV, which makes the least direct gap 1.63 eV, as in HSE06. That is also its band gap.", "The transition across r²SCAN+rVV10's least direct gap, at Γ, is allowed: its Kane energy 2|p|²/m is 1.01 eV, as a mean over polarisations (3.0 along a, 0.00 along b and 0.00 along c).", "Some polarisation reaches 1 per μm at 1.67 eV, and at 1.87 eV all of them do, a spread of 0.20 eV. By axis, it is first reached at 1.67 eV along a, 1.87 eV along b and 1.84 eV along c.", "Up to 9 eV, the mean ε₂, smoothed by 0.1 eV, has peaks of 13 at 3.5 eV and 8.6 at 5.0 eV.", "Light of 589 nm lies above the direct gap, so the index there is the real part of a complex one, which we haven't tested and which can change fast with the wavelength. The mean index rises by 0.1644 from 656 to 486 nm, for an Abbe number of 13.6, which doesn't count, since the crystal absorbs at or near those wavelengths.", "Sunlight (AM1.5G) offers 24.7 mA/cm² above the band gap of 1.63 eV, of which a film 500 nm thick on a mirror, with no reflection at its front, absorbs 20.1. With only the radiative loss of a perfect absorber with that gap, a film's efficiency would be 24.5%.", "Spin–orbit coupling, which is left out, narrows the least direct gap by an estimated 0.22 eV, and may move the onsets by as much. The absorption at 589 nm could then be much stronger.", "The remaining notes are on the crystal's structure and ground state.", "The ground state's band edges weren't searched for again with spin–orbit coupling, so its gap with that may be too wide."]}, "run_times": {"this_property": ["Our DFT code, HSE06 single point (12 atoms, 48 k-points): 2.0 min on 32 vCPUs (Intel Xeon).", "Our DFT code, r²SCAN+rVV10 single point with independent-particle optics (12 atoms, 48 k-points, 24-point k-mesh for the optics, 172 bands, k·p interpolation between the k-points): 3.5 min on 4 vCPUs (Intel Xeon).", "Our DFT code, r²SCAN+rVV10 single point with independent-particle optics (12 atoms, 48 k-points, 1 k-point for the optics, 31 empty bands): 76 s on 4 vCPUs (Intel Xeon).", "Together these used 85 vCPU-minutes."]}}